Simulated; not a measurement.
{"subject": "A step of wet etching: the Si–C bond of SiF₃–CH₃, attacked in water by water, with 3 further water molecules", "context": "The cluster is a free molecule that stands for one site of a low-k organosilicate, with no lattice to hold it. The etchant is met in rinses and every aqueous bath. Clusters and etchants are crossed systematically, so this needn't be a workable etch, and one step's rate isn't a film's etch rate.", "cluster_smiles": "F[Si:1](F)(F)[CH3:2]", "etchant_smiles": "[OH2:3]", "numbered_atoms": "1 is the centre, 2 leaves it, and 3 or an atom like it attacks. Protons on N, O, S and halogens are free to move, so the names are of the starting forms.", "total_charge": 0, "method": {"search": "A learned potential (OrbMol-v2), with a correction for the solvent that we fitted to DFT, searched at random for the complexes, intermediates and saddles, with protons passing directly or by way of the other molecules. It kept only paths on which the named etchant breaks the named bond, though a water may bind the centre too, and which leave the cluster's other bonds whole. So an attack by another of the molecules, on another bond or on a capping group may be faster. Most of that search ran on a quicker network that we taught to copy the potential, which then refined the lowest. All structures are closed shells, so no path by way of radicals, or of the solid's own electrons and holes, was searched.", "structures_and_vibrations": "B3LYP-D4 in PySCF, in a C-PCM continuum of water with SMD's radii (but at least 2 Å for metals), then converged the lowest candidates, followed each saddle downhill to both its ends by relaxations in short steps, and gave the vibrations, by differences of its forces. Its basis is def2-SVP on H to F, and def2-TZVP on heavier atoms without the main groups' f functions, with diffuse functions on N, chalcogens and halogens. Every structure, vibration and energy here is from DFT or beyond. ", "energies": "Final energies are single points by PySCF, in the def2-TZVPD basis with density fitting, in SMD's continuum of water at 25 °C, with SMD18's radii for Br and I and at least 2 Å for each metal. Elements past Kr have def2's scalar-relativistic core potentials, and there is no other relativity, no spin–orbit coupling and no counterpoise correction. The second continuum is C-PCM, with 1.2 times the van der Waals radii (1.32 Å for H, and at least 2.4 Å for metals) and no surface tensions. The values in a vacuum are on the same structures. There most ions with two or more negative charges don't bind their last electrons, which only the basis holds in. CCSD(T) is a composite estimate of its basis limit in a vacuum, with ωB97M-V's solvation energy added: Hartree–Fock in quadruple zeta, MP2's correlation extrapolated from triple and quadruple zeta (both by PySCF), and Psi4's DLPNO-CCSD(T) less its local MP2 in triple zeta, with its normal cut-offs, but for a tight one on pairs and looser ones on triples. The bases are jun-cc-pV(n+d)Z for H, B to F and Al to Cl, cc-pwCVnZ for the d block, and aug-cc-pwCVnZ less its highest diffuse shell for the heavier p block, with core potentials from Cu on. The d block's outer cores and the heavier p block's d shells are correlated, and other cores are frozen. On 14 small reactions of ours, the local approximation was 0.014 eV (0.6% of their mean size) from canonical CCSD(T) on average, and at most 0.04 eV (3%), and bound every complex a little too weakly.", "charges_and_bond_orders": "Charges, Wiberg's bond orders (both in intrinsic atomic orbitals) and frontier levels are ωB97M-V's in SMD. Atoms are numbered by their lines in that point's own structure, and angles are in degrees.", "free_energies": "A free energy adds to each method's energy the zero-point and thermal terms of a rigid rotor and harmonic oscillator, with Grimme's free-rotor entropy for soft modes, at 1 mol/L. Each state is the lowest arrangement that was found for it, with no symmetry number or entropy of conformers, so values are for one bond. Changes of conformer and of hydrogen bonds, the moves of protons away from an intermediate's centre or within the reactants' and products' complexes, and a metal's uptake of water are all taken to be fast.", "barriers_and_rates": "The barrier is the largest rise in free energy along the path, from the separate reactants, their complex, or any intermediate that is reached before that rise's top. B3LYP-D4, with estimated thermal terms, judges which minima off the path are so reached. But where such a minimum seemed deep enough to raise the barrier, and its way in lay within about 30 kJ/mol of that top, ωB97M-V at 25 °C settles it for all methods. Every method's barrier is along the path that is lowest by ωB97M-V, which needn't be its own lowest. Rates are Eyring's, with no tunnelling or recrossing. The continuum is that of pure water at 25 °C at every temperature, which is a rough stand-in for a hot or concentrated bath, and its own entropy is counted in the energy. Bringing molecules together costs a gas's entropy here, so a barrier from the separate reactants probably grows too fast with temperature, by roughly 15 kJ/mol in 100 K, and these rates give no reliable activation energy."}, "known_errors": "These calculations missed their check against measurements, in every method. On 31 measured rates of molecules in water, ωB97M-V's barriers are 13 kJ/mol (17%) off on average, which is over a hundredfold in rate. It orders 49 of 53 clearly different pairs of molecules' rates rightly, but its differences are about as far off as the measured ones are large. Against 19 etch rates of Si, Ge and their compounds, each taken as one site's barrier, it's 27 kJ/mol (30%) off, and orders only 16 of 21 clear pairs rightly, so it doesn't predict selectivities. Its 22 activation energies are 30 kJ/mol (51%) too low on average. No molecule tested an oxidation, fluoride's attack on Si, or any bond of Si or Ge but Si–O, and nothing tested HfO₂, ZrO₂, a low-k film or any III–V compound but AlN. In our own tests, three new searches in place of the one, with an earlier and less thorough way of following them up, moved 102 barriers by 4 kJ/mol (6%) on average, 13 of them by over 10, and by at most 26. Converging and vibrating the structures again in a triple-zeta basis on every atom moved 21 smaller cases' barriers by 1.2 kJ/mol (1.4%) on average, and by at most 4. The forces leave out the grid's response. Adding it, on a finer grid, moved 34 structures' free energies by 0.3 kJ/mol on average (0.4% of a typical barrier), and by at most 3.", "separate_reactants": {"about": "The zero of every level is the cluster alone at 1 mol/L, and the etchant together with its waters at 13.8 mol/L, which is pure water's 55.3 shared among such clusters, each in the continuum.", "cluster": {"centre": "Si2", "centre's_charge": 2.04, "centre's_neighbours": [{"atoms": "Si2–C1", "group": "CH₃, which leaves", "length_ang": 1.815, "bond_order": 0.85, "charge": -0.97}, {"atoms": "Si2–F3", "group": "F", "length_ang": 1.599, "bond_order": 0.65, "charge": -0.57, "hydrogen_bonds_accepted": 0, "angle_from_the_leaving_atom": 113}, {"atoms": "Si2–F4", "group": "F", "length_ang": 1.599, "bond_order": 0.65, "charge": -0.57, "hydrogen_bonds_accepted": 0, "angle_from_the_leaving_atom": 113}, {"atoms": "Si2–F5", "group": "F", "length_ang": 1.599, "bond_order": 0.65, "charge": -0.57, "hydrogen_bonds_accepted": 0, "angle_from_the_leaving_atom": 113}], "highest_filled_eV": -12.514, "lowest_empty_eV": 0.85}, "etchant_with_its_waters": {"molecules": "4 H₂O", "highest_filled_eV": -11.552}}, "mechanism": "associative: the centre takes a new group, and the bond breaks afterwards", "lowest_path_found": [{"point": "the reactants' complex", "molecules": "SiCH₃F₃ + 4 H₂O", "free_energy_at_25_C_kJ_per_mol": {"ωB97M-V": 22.9, "PBE0-D3(BJ)": 23.1, "r²SCAN-D4": 20.6, "LC-ωPBE-D3(BJ)": 23.5, "CCSD(T)": 24.6, "ωB97M-V in C-PCM": 29.2}, "energy_without_thermal_terms_by_ωB97M-V_kJ_per_mol": -15.2, "centre": "Si2", "centre's_charge": 2.03, "centre's_neighbours": [{"atoms": "Si2–C5", "group": "CH₃, which leaves", "length_ang": 1.815, "bond_order": 0.85, "charge": -0.96}, {"atoms": "Si2–F1", "group": "F", "length_ang": 1.601, "bond_order": 0.65, "charge": -0.57, "hydrogen_bonds_accepted": 0, "angle_from_the_leaving_atom": 113}, {"atoms": "Si2–F3", "group": "F", "length_ang": 1.597, "bond_order": 0.65, "charge": -0.57, "hydrogen_bonds_accepted": 0, "angle_from_the_leaving_atom": 114}, {"atoms": "Si2–F4", "group": "F", "length_ang": 1.598, "bond_order": 0.65, "charge": -0.57, "hydrogen_bonds_accepted": 0, "angle_from_the_leaving_atom": 114}]}, {"point": "saddle 1", "what": "Between the two ends of its descents, Si2–O7 forms.", "unstable_mode_per_cm": "90i", "that_mode_mostly_changes": ["Si2–O7"], "free_energy_at_25_C_kJ_per_mol": {"ωB97M-V": 32.7, "PBE0-D3(BJ)": 35.6, "r²SCAN-D4": 32.1, "LC-ωPBE-D3(BJ)": 34.9, "CCSD(T)": 39.5, "ωB97M-V in C-PCM": 36.9}, "energy_without_thermal_terms_by_ωB97M-V_kJ_per_mol": -13.3, "centre": "Si2", "centre's_charge": 1.96, "centre's_neighbours": [{"atoms": "Si2–C5", "group": "CH₃, which leaves", "length_ang": 1.84, "bond_order": 0.82, "charge": -0.94}, {"atoms": "Si2–F1", "group": "F", "length_ang": 1.619, "bond_order": 0.63, "charge": -0.59, "hydrogen_bonds_accepted": 0, "angle_from_the_leaving_atom": 122}, {"atoms": "Si2–F3", "group": "F", "length_ang": 1.651, "bond_order": 0.58, "charge": -0.62, "hydrogen_bonds_accepted": 0, "angle_from_the_leaving_atom": 102}, {"atoms": "Si2–F4", "group": "F", "length_ang": 1.618, "bond_order": 0.63, "charge": -0.59, "hydrogen_bonds_accepted": 0, "angle_from_the_leaving_atom": 121}, {"atoms": "Si2–O7", "group": "OH₂", "length_ang": 2.179, "bond_order": 0.25, "charge": -0.7, "hydrogen_bonds_accepted": 1, "angle_from_the_leaving_atom": 85}]}, {"point": "intermediate 1", "what": "an adduct", "molecules": "SiCH₅OF₃ + 3 H₂O", "free_energy_at_25_C_kJ_per_mol": {"ωB97M-V": 29.6, "PBE0-D3(BJ)": 32.0, "r²SCAN-D4": 28.5, "LC-ωPBE-D3(BJ)": 29.8, "CCSD(T)": 34.3, "ωB97M-V in C-PCM": 32.8}, "energy_without_thermal_terms_by_ωB97M-V_kJ_per_mol": -18.3, "centre": "Si2", "centre's_charge": 1.95, "centre's_neighbours": [{"atoms": "Si2–C5", "group": "CH₃, which leaves", "length_ang": 1.852, "bond_order": 0.8, "charge": -0.95}, {"atoms": "Si2–F1", "group": "F", "length_ang": 1.68, "bond_order": 0.55, "charge": -0.64, "hydrogen_bonds_accepted": 0, "angle_from_the_leaving_atom": 99}, {"atoms": "Si2–F3", "group": "F", "length_ang": 1.636, "bond_order": 0.6, "charge": -0.6, "hydrogen_bonds_accepted": 0, "angle_from_the_leaving_atom": 120}, {"atoms": "Si2–F4", "group": "F", "length_ang": 1.636, "bond_order": 0.6, "charge": -0.6, "hydrogen_bonds_accepted": 0, "angle_from_the_leaving_atom": 120}, {"atoms": "Si2–O8", "group": "OH₂", "length_ang": 1.939, "bond_order": 0.37, "charge": -0.73, "hydrogen_bonds_accepted": 0, "angle_from_the_leaving_atom": 92}]}, {"point": "saddle 2", "what": "Between the two ends of its descents, Si2–C5 breaks, H18 moves from O8 to C5 and H19 moves from O7 to O8.", "unstable_mode_per_cm": "1211i", "that_mode_mostly_changes": ["O8–H18", "C5–H18"], "free_energy_at_25_C_kJ_per_mol": {"ωB97M-V": 152.8, "PBE0-D3(BJ)": 147.9, "r²SCAN-D4": 134.0, "LC-ωPBE-D3(BJ)": 149.2, "CCSD(T)": 166.3, "ωB97M-V in C-PCM": 161.5}, "energy_without_thermal_terms_by_ωB97M-V_kJ_per_mol": 108.2, "centre": "Si2", "centre's_charge": 1.98, "centre's_neighbours": [{"atoms": "Si2–C5", "group": "CH₄, which leaves", "length_ang": 2.041, "bond_order": 0.44, "charge": -0.88}, {"atoms": "Si2–F1", "group": "F", "length_ang": 1.678, "bond_order": 0.52, "charge": -0.64, "hydrogen_bonds_accepted": 0, "angle_from_the_leaving_atom": 85}, {"atoms": "Si2–F3", "group": "F", "length_ang": 1.639, "bond_order": 0.6, "charge": -0.6, "hydrogen_bonds_accepted": 0, "angle_from_the_leaving_atom": 114}, {"atoms": "Si2–F4", "group": "F", "length_ang": 1.686, "bond_order": 0.52, "charge": -0.64, "hydrogen_bonds_accepted": 0, "angle_from_the_leaving_atom": 85}, {"atoms": "Si2–O7", "group": "OH", "length_ang": 1.645, "bond_order": 0.77, "charge": -0.92, "hydrogen_bonds_accepted": 0, "angle_from_the_leaving_atom": 130}], "other_changing_bonds": [{"atoms": "C5–H18", "length_ang": 1.327, "bond_order": 0.46}, {"atoms": "O8–H18", "length_ang": 1.327, "bond_order": 0.32}]}, {"point": "the products' complex", "molecules": "SiH₂O₂F₃⁻ + CH₄ + H₃O⁺ + H₂O", "free_energy_at_25_C_kJ_per_mol": {"ωB97M-V": -55.6, "PBE0-D3(BJ)": -50.4, "r²SCAN-D4": -66.1, "LC-ωPBE-D3(BJ)": -55.9, "CCSD(T)": -48.1, "ωB97M-V in C-PCM": -43.0}, "energy_without_thermal_terms_by_ωB97M-V_kJ_per_mol": -101.0, "centre": "Si2", "centre's_charge": 2.01, "centre's_neighbours": [{"atoms": "Si2–C5", "group": "CH₄, which leaves", "length_ang": 4.172, "bond_order": 0, "charge": -0.67}, {"atoms": "Si2–F1", "group": "F", "length_ang": 1.722, "bond_order": 0.48, "charge": -0.62, "hydrogen_bonds_accepted": 1}, {"atoms": "Si2–F3", "group": "F", "length_ang": 1.638, "bond_order": 0.59, "charge": -0.6, "hydrogen_bonds_accepted": 0}, {"atoms": "Si2–F4", "group": "F", "length_ang": 1.691, "bond_order": 0.51, "charge": -0.65, "hydrogen_bonds_accepted": 0}, {"atoms": "Si2–O6", "group": "OH", "length_ang": 1.66, "bond_order": 0.73, "charge": -0.92, "hydrogen_bonds_accepted": 0}, {"atoms": "Si2–O8", "group": "OH", "length_ang": 1.691, "bond_order": 0.64, "charge": -0.84, "hydrogen_bonds_accepted": 1}]}], "barrier": {"at_25_C_kJ_per_mol": {"ωB97M-V": 152.8, "PBE0-D3(BJ)": 147.9, "r²SCAN-D4": 134.0, "LC-ωPBE-D3(BJ)": 149.2, "CCSD(T)": 166.3, "ωB97M-V in C-PCM": 161.5}, "range_over_the_methods_kJ_per_mol": 32.3, "that_range_as_percent_of_ωB97M-V's_barrier": 21, "by_ωB97M-V_it_runs": "from the separate reactants to saddle 2", "its_parts_by_ωB97M-V_kJ_per_mol": {"energy_in_a_vacuum": 168.1, "the_continuum": -59.9, "zero_point_energy": -1.4, "thermal_enthalpy": -2.4, "minus_T_times_entropy": 48.4}, "the_same_rise_by_the_structures'_B3LYP-D4_kJ_per_mol": 157.4}, "rates": [{"celsius": 25, "barrier_by_ωB97M-V_kJ_per_mol": 152.8, "log10_of_the_rate_per_second_in_pure_water": {"ωB97M-V": -14.0, "PBE0-D3(BJ)": -13.1, "r²SCAN-D4": -10.7, "LC-ωPBE-D3(BJ)": -13.3, "CCSD(T)": -16.3, "ωB97M-V in C-PCM": -15.5}}, {"celsius": 80, "barrier_by_ωB97M-V_kJ_per_mol": 162.2, "log10_of_the_rate_per_second_in_pure_water": {"ωB97M-V": -11.1, "PBE0-D3(BJ)": -10.4, "r²SCAN-D4": -8.3, "LC-ωPBE-D3(BJ)": -10.6, "CCSD(T)": -13.1, "ωB97M-V in C-PCM": -12.4}}, {"celsius": 160, "barrier_by_ωB97M-V_kJ_per_mol": 175.9, "log10_of_the_rate_per_second_in_pure_water": {"ωB97M-V": -8.3, "PBE0-D3(BJ)": -7.7, "r²SCAN-D4": -6.0, "LC-ωPBE-D3(BJ)": -7.8, "CCSD(T)": -9.9, "ωB97M-V in C-PCM": -9.3}}], "another_path": {"mechanism": "associative: the centre takes a new group, and the bond breaks afterwards", "points": ["the reactants' complex", {"point": "saddle 3", "what": "Between the two ends of its descents, Si2–O6 forms and H14 moves from O6 to O7.", "unstable_mode_per_cm": "82i", "that_mode_mostly_changes": ["O6–H14"], "free_energy_at_25_C_kJ_per_mol": {"ωB97M-V": 113.7, "PBE0-D3(BJ)": 119.4, "r²SCAN-D4": 112.6, "LC-ωPBE-D3(BJ)": 114.9, "CCSD(T)": 122.8, "ωB97M-V in C-PCM": 138.4}, "energy_without_thermal_terms_by_ωB97M-V_kJ_per_mol": 67.1, "centre": "Si2", "centre's_charge": 1.91, "centre's_neighbours": [{"atoms": "Si2–C5", "group": "CH₃, which leaves", "length_ang": 1.862, "bond_order": 0.78, "charge": -0.94}, {"atoms": "Si2–F1", "group": "F", "length_ang": 1.71, "bond_order": 0.51, "charge": -0.65, "hydrogen_bonds_accepted": 0, "angle_from_the_leaving_atom": 93}, {"atoms": "Si2–F3", "group": "F", "length_ang": 1.711, "bond_order": 0.51, "charge": -0.55, "hydrogen_bonds_accepted": 1, "angle_from_the_leaving_atom": 121}, {"atoms": "Si2–F4", "group": "F", "length_ang": 1.668, "bond_order": 0.57, "charge": -0.59, "hydrogen_bonds_accepted": 1, "angle_from_the_leaving_atom": 123}, {"atoms": "Si2–O6", "group": "OH", "length_ang": 1.752, "bond_order": 0.59, "charge": -0.9, "hydrogen_bonds_accepted": 1, "angle_from_the_leaving_atom": 94}], "other_changing_bonds": [{"atoms": "O6–H14", "length_ang": 2.463, "bond_order": 0}]}, {"point": "intermediate 2", "what": "an adduct", "molecules": "SiCH₄OF₃⁻ + H₃O⁺ + 2 H₂O", "free_energy_at_25_C_kJ_per_mol": {"ωB97M-V": 42.8, "PBE0-D3(BJ)": 42.2, "r²SCAN-D4": 35.3, "LC-ωPBE-D3(BJ)": 42.1, "CCSD(T)": 53.6, "ωB97M-V in C-PCM": 54.7}, "energy_without_thermal_terms_by_ωB97M-V_kJ_per_mol": -13.9, "centre": "Si2", "centre's_charge": 1.9, "centre's_neighbours": [{"atoms": "Si2–C5", "group": "CH₃, which leaves", "length_ang": 1.863, "bond_order": 0.79, "charge": -0.93}, {"atoms": "Si2–F1", "group": "F", "length_ang": 1.747, "bond_order": 0.46, "charge": -0.63, "hydrogen_bonds_accepted": 1, "angle_from_the_leaving_atom": 91}, {"atoms": "Si2–F3", "group": "F", "length_ang": 1.72, "bond_order": 0.49, "charge": -0.66, "hydrogen_bonds_accepted": 0, "angle_from_the_leaving_atom": 95}, {"atoms": "Si2–F4", "group": "F", "length_ang": 1.665, "bond_order": 0.57, "charge": -0.59, "hydrogen_bonds_accepted": 1, "angle_from_the_leaving_atom": 120}, {"atoms": "Si2–O8", "group": "OH", "length_ang": 1.701, "bond_order": 0.66, "charge": -0.86, "hydrogen_bonds_accepted": 1, "angle_from_the_leaving_atom": 125}]}, {"point": "saddle 4", "what": "Between the two ends of its descents, Si2–O7 forms, Si2–C5 breaks, H13 moves from O6 to O7, H14 moves from O9 to O6 and H16 moves from O7 to C5.", "unstable_mode_per_cm": "1138i", "that_mode_mostly_changes": ["O7–H16", "C5–H16"], "free_energy_at_25_C_kJ_per_mol": {"ωB97M-V": 153.8, "PBE0-D3(BJ)": 147.5, "r²SCAN-D4": 133.4, "LC-ωPBE-D3(BJ)": 149.8, "CCSD(T)": 166.9, "ωB97M-V in C-PCM": 159.9}, "energy_without_thermal_terms_by_ωB97M-V_kJ_per_mol": 108.4, "centre": "Si2", "centre's_charge": 1.99, "centre's_neighbours": [{"atoms": "Si2–C5", "group": "CH₄, which leaves", "length_ang": 2.039, "bond_order": 0.44, "charge": -0.88}, {"atoms": "Si2–F1", "group": "F", "length_ang": 1.633, "bond_order": 0.61, "charge": -0.59, "hydrogen_bonds_accepted": 0, "angle_from_the_leaving_atom": 113}, {"atoms": "Si2–F3", "group": "F", "length_ang": 1.678, "bond_order": 0.53, "charge": -0.63, "hydrogen_bonds_accepted": 0, "angle_from_the_leaving_atom": 86}, {"atoms": "Si2–F4", "group": "F", "length_ang": 1.669, "bond_order": 0.53, "charge": -0.63, "hydrogen_bonds_accepted": 0, "angle_from_the_leaving_atom": 86}, {"atoms": "Si2–O7", "group": "OH₂", "length_ang": 3.073, "bond_order": 0, "charge": -0.69, "hydrogen_bonds_accepted": 1, "angle_from_the_leaving_atom": 58}, {"atoms": "Si2–O8", "group": "OH", "length_ang": 1.66, "bond_order": 0.72, "charge": -0.87, "hydrogen_bonds_accepted": 1, "angle_from_the_leaving_atom": 131}], "other_changing_bonds": [{"atoms": "C5–H16", "length_ang": 1.311, "bond_order": 0.48}, {"atoms": "O7–H16", "length_ang": 1.35, "bond_order": 0.3}]}, "the products' complex"], "barrier_at_25_C_kJ_per_mol": {"ωB97M-V": 153.8, "PBE0-D3(BJ)": 147.5, "r²SCAN-D4": 133.4, "LC-ωPBE-D3(BJ)": 149.8, "CCSD(T)": 166.9, "ωB97M-V in C-PCM": 159.9}}, "net_reaction": {"about": "That bond's reaction with the neutral reagent, between separate molecules in the continuum with no explicit water, each at 1 mol/L but for water, which is pure. Against eight measured equilibria, ωB97M-V's net reactions are 28 kJ/mol (109%) too favourable for the four in which HF replaces a borate's OH, and 6 (47%) off on average for the rest.", "smiles": "C[Si](F)(F)F + O >> C + O[Si](F)(F)F", "free_energy_at_25_C_kJ_per_mol": {"ωB97M-V": -81.3, "PBE0-D3(BJ)": -76.2, "r²SCAN-D4": -86.6, "LC-ωPBE-D3(BJ)": -76.2, "CCSD(T)": -84.9, "ωB97M-V in C-PCM": -90.8}, "energy_without_thermal_terms_by_ωB97M-V_kJ_per_mol": -70.7}, "other_saddles_or_held_points": {"about": "These are the structures' own B3LYP-D4 energies, with no thermal terms, above the reactants' complex. None is on the paths above.", "list": [{"between": ["intermediate 1", "an adduct"], "is_a_saddle": true, "energy_kJ_per_mol": 32.1, "changing_bonds_ang": ["Si–O 2.67"]}, {"between": ["the products' complex", "an adduct"], "is_a_saddle": true, "energy_kJ_per_mol": 150.5, "changing_bonds_ang": ["Si–C 2.11", "C–H 1.38", "O–H 1.04", "O–H 1.51", "O–H 1.27"]}]}, "starts_in_the_search": 8683, "series": ["Si–CH₃, with OH or F on the centre, in which what changes is the number of F groups on the centre", "SiF₃ bound to an organic group, in which what changes is the group that leaves", "SiF₃ bound to a bridging C, in which what changes is the group that leaves", "SiF₃–CH₃ with each etchant"], "structures_ang": {"the separate cluster": ["C -0.373 -0.771 -0.523", "Si 0.302 0.623 0.422", "F 0.434 0.323 1.987", "F 1.766 1.061 -0.048", "F -0.587 1.948 0.321", "H 0.281 -1.651 -0.417", "H -0.444 -0.506 -1.590", "H -1.378 -1.027 -0.152"], "the reactants' complex": ["F 0.161 -0.371 -3.726", "Si -0.113 -0.535 -2.158", "F 0.576 0.740 -1.486", "F -1.687 -0.312 -1.991", "C 0.480 -2.119 -1.501", "O -1.365 -0.641 1.262", "O 1.339 -0.411 1.669", "O -1.542 2.054 0.774", "O 1.153 2.306 1.290", "H 1.574 -2.185 -1.616", "H 0.226 -2.208 -0.435", "H 0.015 -2.952 -2.051", "H -0.391 -0.653 1.442", "H -1.780 -0.897 2.100", "H 1.844 -0.787 0.932", "H 1.376 0.569 1.536", "H -1.743 2.178 -0.166", "H -1.571 1.075 0.917", "H 1.268 2.828 2.099", "H 0.180 2.320 1.107"], "saddle 1": ["F -2.667 -0.495 1.480", "Si -1.693 -1.453 0.612", "F -2.233 -2.858 1.291", "F -2.273 -1.764 -0.867", "C 0.113 -1.551 0.950", "O 0.641 2.040 1.161", "O -1.219 0.477 -0.282", "O 0.471 0.381 -2.298", "O 2.497 1.360 -0.760", "H 0.373 -0.836 1.747", "H 0.703 -1.284 0.062", "H 0.392 -2.561 1.282", "H 0.821 1.612 2.012", "H -0.085 1.512 0.762", "H -2.001 0.990 -0.545", "H -0.628 0.421 -1.098", "H 0.678 -0.530 -2.559", "H 1.281 0.710 -1.827", "H 1.913 1.663 -0.021", "H 2.916 2.164 -1.102"], "intermediate 1": ["F 0.724 -3.091 2.152", "Si 0.745 -1.607 1.364", "F 2.245 -1.901 0.780", "F 0.588 -0.809 2.783", "C -0.736 -1.843 0.276", "O 1.371 0.296 -1.953", "O -1.027 1.856 0.796", "O 1.059 0.167 0.648", "O -1.066 1.513 -2.000", "H -1.474 -1.049 0.471", "H -0.441 -1.754 -0.781", "H -1.217 -2.819 0.429", "H 2.075 0.894 -2.247", "H 0.523 0.786 -2.109", "H -0.863 2.742 1.157", "H -1.799 1.521 1.280", "H 0.310 0.810 0.784", "H 1.266 0.201 -0.339", "H -1.132 1.719 -1.041", "H -1.150 2.369 -2.448"], "saddle 2": ["F 1.694 2.331 -0.271", "Si 1.519 0.662 -0.293", "F 3.063 0.472 -0.811", "F 1.367 -0.998 -0.040", "C 1.351 0.819 1.735", "O -2.093 -1.377 0.363", "O 0.360 0.735 -1.459", "O -1.202 0.928 1.212", "O -0.983 -1.592 -2.153", "H 1.097 -0.028 2.386", "H 2.443 0.701 1.573", "H 1.262 1.788 2.244", "H -3.058 -1.444 0.311", "H -0.454 -2.390 -2.311", "H -0.061 -0.116 -1.711", "H -1.767 -1.515 -0.558", "H -1.583 0.055 0.866", "H 0.123 0.866 1.233", "H -1.505 1.622 0.603", "H -1.573 -1.521 -2.921"], "the products' complex": ["F 1.222 0.122 1.471", "Si 1.068 1.721 0.852", "F 2.464 2.114 1.613", "F 0.966 3.282 0.208", "C -2.240 -0.348 -0.626", "O -0.373 1.944 1.645", "O 0.635 -2.394 0.707", "O 1.196 1.072 -0.704", "O 0.986 -1.297 -1.523", "H -3.317 -0.198 -0.467", "H -1.754 -0.582 0.331", "H -1.796 0.568 -1.042", "H -0.664 1.181 2.165", "H 1.154 1.726 -1.419", "H 0.758 -1.553 1.200", "H -0.283 -2.661 0.871", "H -2.084 -1.181 -1.328", "H 1.067 -0.302 -1.210", "H 0.794 -1.848 -0.649", "H 0.199 -1.366 -2.095"], "saddle 3": ["F 2.286 1.485 -0.941", "Si 0.874 0.761 -0.303", "F 0.895 2.032 0.841", "F 0.143 1.091 -1.765", "C 1.729 -0.852 0.061", "O -0.667 0.247 0.351", "O -0.664 1.891 2.814", "O -1.531 -2.181 -0.506", "O -0.979 -1.265 -3.101", "H 1.792 -1.428 -0.879", "H 2.760 -0.690 0.409", "H 1.189 -1.467 0.794", "H -1.419 0.817 0.129", "H -1.234 1.126 2.581", "H -1.241 2.679 2.895", "H -0.032 2.018 2.024", "H -1.199 -1.328 -0.122", "H -0.905 -2.854 -0.199", "H -1.187 -1.680 -2.232", "H -0.611 -0.401 -2.852"], "intermediate 2": ["F 1.373 -0.017 -0.171", "Si 0.449 0.073 1.310", "F -0.610 0.207 2.659", "F -0.069 1.573 0.807", "C 1.995 -0.086 2.338", "O -2.057 1.597 -1.234", "O -1.481 -0.878 -1.633", "O -0.467 -1.234 0.723", "O 0.828 -0.708 -2.716", "H 2.552 -0.991 2.045", "H 2.658 0.772 2.138", "H 1.794 -0.127 3.418", "H -1.448 1.781 -0.491", "H -2.946 1.774 -0.888", "H -1.803 0.091 -1.535", "H -0.628 -0.829 -2.207", "H -1.126 -1.113 -0.703", "H -1.159 -1.518 1.340", "H 0.948 0.026 -3.340", "H 1.197 -0.392 -1.860"], "saddle 4": ["F -0.255 -0.952 3.087", "Si -0.316 -0.223 1.627", "F -1.346 0.969 2.206", "F 0.865 -1.227 1.007", "C 1.052 1.273 1.409", "O 0.670 -0.317 -2.632", "O -0.148 1.490 -0.919", "O -1.437 -0.835 0.567", "O -0.756 -2.383 -1.598", "H 0.817 2.335 1.566", "H 1.223 0.898 2.441", "H 2.017 1.116 0.909", "H 0.207 0.824 -1.594", "H 0.187 -1.129 -2.325", "H 0.198 2.359 -1.182", "H 0.345 1.215 0.307", "H -2.306 -0.407 0.574", "H -1.075 -1.883 -0.810", "H -1.554 -2.598 -2.104", "H 1.612 -0.525 -2.536"]}, "run_times": ["search by a learned potential (OrbMol-v2) plus a model of solvation, 3 runs (12 to 20 atoms): 147 to 1,537 s each on 16 vCPUs (AMD EPYC).", "convergence of saddles, with the descents to their ends, by B3LYP-D4 in C-PCM water, in PySCF, 6 runs (20 atoms): 347 to 979 s each on 8 vCPUs (AMD EPYC, Intel Xeon).", "relaxation of the lowest candidates by B3LYP-D4 in C-PCM water, in PySCF, 5 runs (20 atoms): 106 to 317 s each on 8 vCPUs (AMD EPYC).", "vibrations by B3LYP-D4 in C-PCM water, in PySCF, 9 runs (20 atoms): 253 to 377 s each on 16 vCPUs (AMD EPYC, Intel Xeon).", "def2-TZVPD single points in PySCF, in four functionals in SMD water, and in ωB97M-V also in C-PCM and a vacuum, 16 runs (3 to 20 atoms): 18 to 483 s each on 4 vCPUs (AMD EPYC, Intel Xeon).", "search by a learned potential (OrbMol-v2) plus a model of solvation, 4 runs (3 to 8 atoms): 10 to 93 s each on 4 vCPUs (AMD EPYC).", "relaxation of the lowest candidates by B3LYP-D4 in C-PCM water, in PySCF, 5 runs (3 to 12 atoms): 16 to 133 s each on 4 vCPUs (AMD EPYC).", "vibrations by B3LYP-D4 in C-PCM water, in PySCF, 5 runs (3 to 12 atoms): 7 to 235 s each on 4 vCPUs (AMD EPYC, Intel Xeon)."]}